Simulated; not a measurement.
{"formula": "TaSiAs", "space_group": "P4/nmm", "property": "phonon-limited electrical resistivity", "method": {"name": "Harmonic phonons and their coupling to the electrons by linear response in PBEsol, with spin–orbit coupling, and then the Boltzmann equation, whose result our own script scales to the converged plasma energy", "program": "dft", "known_error": "In our tests on 16 heavy metals it gave 0.6 to 1.3 times the measured resistivities, and typically 0.85 times."}, "notes": ["The mesh of phonons stands for a supercell 13 Å wide. The electrons' smearing of 0.4 eV, with which the phonons were calculated, can hide a weak charge-density wave. For the sums over the Fermi surface, the phonons and their coupling were interpolated onto a much denser mesh.", "The resistivity that is given without an axis is the inverse of the conductivity's mean over directions, the mean free path is a mean too, and the plasma energy a root mean square.", "In our tests on 19 superconductors, which were without spin–orbit coupling, λ in PBEsol missed the value inferred from experiment by a factor of 1.4 on average.", "It's in PBEsol since the DFT code's linear response in r²SCAN doesn't take spin–orbit coupling."], "caution": "Some of these results are doubtful; see the notes after them.", "structure": {"origin_choice": 2, "cell": {"a": 3.502, "c": 7.869}, "sites": [["Ta", "2c", 0.25, 0.25, 0.2546], ["Si", "2a", 0.75, 0.25, 0], ["As", "2c", 0.25, 0.25, 0.6126]], "relaxed_in": "r²SCAN", "starting_structure": "a measured one from the Crystallography Open Database"}, "values": {"resistivity_300K_microohm_cm": 54, "resistivity_by_axis_300K_microohm_cm": {"a": 54, "c": 52}, "resistivity_rise_300K_percent_per_K": 0.38, "resistivity_77K_microohm_cm": 7.1, "resistivity_of_8nm_wire_along_best_of_three_axes_300K_microohm_cm": 85, "current_weighted_mean_free_path_300K_nm": 8.6, "drude_lifetime_300K_fs": 19, "electronic_thermal_conductivity_by_wiedemann_franz_300K_W_per_m_K": 14, "plasma_energy_eV": 2.2, "plasma_energy_by_axis_eV": {"a": 2.0, "c": 2.4}, "root_mean_square_fermi_speed_1e6_m_per_s": 0.34, "states_of_both_spins_at_fermi_level_per_eV_per_atom": 0.24, "electron_phonon_coupling_lambda": 0.23, "transport_electron_phonon_coupling": 0.25, "phonon_energy_below_which_half_of_the_transport_coupling_lies_meV": 21, "phonon_energy_below_which_half_of_the_resistivity_at_77K_lies_meV": 15}, "measured": ["Measured on TaSiAs (P4/nmm): resistivity 154 μΩ cm (nanostructure, 255 nm, 300 K, four-terminal resistance).", "Measured on TaSiAs (P4/nmm): resistivity 310 μΩ cm (nanostructure, 620 nm, in the basal plane, 300 K, four-terminal resistance).", "Measured on TaSiAs (P4/nmm): resistivity 398 μΩ cm (nanostructure, 725 nm, 300 K, four-terminal resistance)."], "ground_state": {"method": "r²SCAN", "program": "dft", "energy_above_hull_meV_per_atom": 0, "magnetic_order": "none"}, "notes_on_the_results": {"notes": ["The values aren't for the structure given, but for the one to which it relaxes again in PBEsol without spin–orbit coupling, where its volume is 1.7% smaller.", "In μΩ cm, the resistivity is 1207 times the transport coupling, λ_tr, over the square of the plasma energy in eV, times 0.93 for how fully 300 K excites the phonons, and times 0.91 for the rest: the current favours the states that scatter least, and the bands change within kT of the Fermi level. The rise with temperature and the value at 77 K are by Ziman's formula, which at 77 K lay 10 to 80% above the full Boltzmann equation in our tests.", "The wire is a square one along c, the best of three directions at right angles, whose walls scatter every electron diffusely. Wires in other directions may differ: in our two tests on cubic metals, they gave up to 7% more in NiAl, and about twice as much in ReO₃.", "The mean free path isn't scaled to the converged plasma energy, and its convergence with the mesh for the Fermi surface wasn't checked. With an eighth of the points on the mesh for the Fermi surface, the resistivity comes out 7% lower, and changes by up to 12% along single directions, and the wire's differs by 10%. That is usually mostly the coarser mesh's own error, and no error bar. The full mesh's density of states is within 3% of the converged one. There were 2 runs, in which the phonons' mesh, the k-points and the Fermi surface's mesh stood for supercells of the following widths. At 13, 38 and 101 Å, the Fermi surface wasn't well resolved, and λ was 0.21. The run at 13, 38 and 151 Å gave this result. The phonons' own mesh wasn't refined. At q = (0, 0, 0.5), q = (0.5, 0, 0.5) and q = (0.5, 0.5, 0.5) in the reciprocal axes of the cell that is given, where a distortion would double the primitive cell, the phonons are merely interpolated, so an instability there could be missed."]}, "run_times": {"this_property": ["PBEsol single point, 2 runs (6 atoms): 6 s (100 k-points) and 10 s (968 k-points) on 4 vCPUs (AMD EPYC).", "PBEsol relaxation (6 atoms, 384 k-points, 6 steps): 12 s on 4 vCPUs (AMD EPYC).", "PBEsol+SOC DFPT electron–phonon coupling with its ground state, Boltzmann resistivity and Eliashberg equations, 2 runs (6 atoms, 432 k-points, 16-point q-mesh): 26 min (8,192-point fine k- and q-mesh) and 30 min (27,648-point fine k- and q-mesh) on 60 vCPUs (Intel Xeon).", "Together these used 56 vCPU-hours."]}}